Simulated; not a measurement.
{"formula": "Bi3Ga5O12", "space_group": "Ia-3d", "property": "point defect", "of": {"defect": "Pb on Bi's site"}, "method": {"name": "r²SCAN supercell at one k-point, searched from several starting structures in PBEsol, relaxed in VASP, given its energies by single points in our DFT code, corrected for its size, and set against HSE06's band edges", "program": "VASP 6.6.1 for the supercells' structures, with our DFT code for their energies, our DFT code for the band edges and the permittivity, and pydefect 0.10.1 for the correction", "known_error": "Twenty-four acceptors' levels were 0.26 eV from measured ones on average, and mostly too deep, and localised holes were up to 0.8 eV too deep; formation energies were 0.5 eV off for Schottky and Frenkel pairs, nearly all in halides, and a like calculation of neutral oxygen vacancies was 0.8 eV off. All those tests but the oxygen vacancies' had VASP's energies for the supercells, and not our DFT code's. The cells weren't relaxed again in our DFT code, which would usually change the energies only slightly."}, "notes": ["Charges from +1 to −1 were calculated, in a supercell of 80 atoms whose images lie 10.9 Å apart. There, at one mean-value k-point, away from Γ, VASP relaxed nine defect structures with PBEsol, and then, with r²SCAN, the best at each charge that the defect held. A relaxation stops, often at its first step in the second functional, once it is predicted to gain under 4 meV more in the first or 8 meV in the second, and that gain is counted. One that runs out of steps may have up to 50 meV left. The size correction (after Kumagai and Oba) uses a static permittivity of 54.", "Spin–orbit coupling is left out, and could move a level in the 6p shell of Pb by half an eV or more, though hardly one in its 6s shell.", "The remaining notes are on the crystal's structure and ground state.", "With spin–orbit coupling a gap in r²SCAN is usually too narrow, so it needn't be nearer the real one than the gap without."], "caution": "Some of these results are doubtful; see the notes after them.", "structure": {"cell": {"a": 12.534}, "sites": [["Bi", "24c", 0.125, 0, 0.25], ["Ga", "16a", 0, 0, 0], ["Ga", "24d", 0.375, 0, 0.25], ["O", "96h", 0.0311, 0.0514, 0.6478]], "relaxed_in": "r²SCAN", "starting_structure": "a calculated one from the Alexandria database"}, "values": {"host_band_gap_eV": 4.41, "stable_charges": [1, 0, -1], "transition_levels": [{"charges": "+1/0", "above_valence_band_eV": 1.18, "below_conduction_band_eV": 3.23}, {"charges": "0/-1", "above_valence_band_eV": 1.19, "below_conduction_band_eV": 3.22, "kind": "hole localised at the defect"}], "formation_energy_with_fermi_level_at_valence_band_top_eV": {"+1": -0.38, "0": 0.8, "-1": 2.0}, "formation_energy_with_fermi_level_in_mid_gap_eV": -0.21, "growth_for_these_energies": {"favours_the_defect": "most", "chemical_potentials_from_elements_at_0_K_eV": {"Pb": -1.4, "Bi": -1.56}, "in_equilibrium_with": ["the phases into which the crystal would decompose, in its place", "O₂ gas at 1000 K and 1 bar", "solid Bi₂O₃ from the Materials Project", "solid PbO from the Materials Project"]}, "unpaired_electrons": {"+1": 0, "0": 1, "-1": 0}}, "ground_state": {"method": "r²SCAN", "program": "our DFT code", "energy_above_hull_meV_per_atom": 25, "magnetic_order": "none"}, "notes_on_the_results": {"notes": ["Aligned by the mean electrostatic potential, HSE06's valence-band top lies 0.55 eV below r²SCAN's, and its conduction-band bottom 0.21 eV above r²SCAN's, whose gap is 3.65 eV with the supercell's settings. These values leave out spin–orbit coupling, which narrows the ground state's gap by 0.59 eV. Unless it is said below, a deep level stays put while those edges move, so its depth changes by that edge's shift.", "The formation energies and levels are from single points in our DFT code with r²SCAN, at the same k-point, on the structures that VASP relaxed: the perfect cell's and the defect's at charges of +1, 0 and −1, and also as the trapped hole distorts it. The elements' energies are our DFT code's too, as the chemical potentials are. The structures, the spins, the orbitals that decide which states count and the relaxation that follows a capture are VASP's. So are r²SCAN's own gap and band edges above, and the energy by which the perfect crystal traps a carrier, which therefore compares only roughly with the energies here.", "At the level (0/−1) the hole is localised on a single Pb (one with 8 O neighbours). Its energy is taken from the orbital that it empties, in the distorted cell with that orbital filled, since r²SCAN would spread it out, and moves with the valence-band top from r²SCAN to HSE06. In our tests holes that spread this far over their neighbours came out 0.2 to 0.3 eV too deep in a cell of the usual size.", "At a charge of −1, it has 8 O at 2.55 to 2.63 Å, where Bi had 8 O at 2.43 to 2.54 Å. At a charge of +1, it has 8 O at 2.27 to 2.47 Å, where Bi had 8 O at 2.43 to 2.54 Å. At a charge of 0 the defect has the localised hole. 34% of its orbital is on one Pb, with 40% in all on four O nearby. The Pb's 8 bonds to O, of 2.55 to 2.63 Å, shorten by between 0.06 and 0.15 Å.", "These energies put the crystal 25 meV per atom above its competing phases of other formulas, which is within the functional's error, so it is taken as level with them, which narrows the chemical potentials' range or fixes them.", "The following capture's numbers are only for information, and aren't settled, since the carrier is loosely trapped, and in GaN such a one's emission came out 0.8 eV too low. At a charge of 0 the defect can capture an electron from the conduction-band bottom, which frees 3.22 eV. The atoms then move, by 2.1 amu^½ Å in mass-weighted distance, and give 0.91 eV to phonons, so the emission peaks at 2.30 eV. Of that relaxation, 0.36 eV is the correction for the cell's size, mostly for the ions' polarisation beyond it. The motion and its forces are only those within the cell. By the forces that set off that motion, the phonons' mean energy is 57 meV, and so the Huang–Rhys factor is 16. That makes the band 0.54 eV wide at half its height in the cold, and 0.60 eV at 300 K. The two states' parabolas cross 1.4 eV up, which is the classical barrier to capture without light. Any error in HSE06's gap passes into these energies.", "By this method a hole also traps itself in the perfect crystal, by 0.39 eV, so no more than the rest of its depth binds it to the defect.", "O₂ is taken as no richer than at 1000 K and 1 bar, and all else is at 0 K. With the Fermi level less than 0.38 eV above the valence-band top, or less than 2.41 eV below the conduction-band bottom, its energy is below zero, so it would form until it had pushed the Fermi level back.", "The charge 0 is stable by only 0.01 eV, which is within this method's error, so it may not be stable at all. Only the nearest neighbours are listed, so longer bonds may be left out. In such a compound of Bi, HSE06's gap may be too wide as well as too narrow, and the levels' depths err with it. The edges' error also passes into the formation energies of charged states, and of those with a shallow or localised carrier.", "The remaining notes are on the crystal's structure and ground state.", "The ground state's band edges weren't searched for again with spin–orbit coupling, so its gap with that may be too wide.", "Without spin–orbit coupling, a wide gap in r²SCAN of an oxide of Bi is typically within about 10% of the measured edge of absorption."]}, "run_times": {"this_property": ["Our DFT code, r²SCAN single point (80 atoms, 3×3×3 k-mesh): 11 s on 16 vCPUs (AMD EPYC).", "Our DFT code, HSE06 single point with band energies (80 atoms, 2×2×2 k-mesh, bands at 2 k-points): 6.7 min on 32 vCPUs (Intel Xeon).", "Our DFT code, r²SCAN single point with band energies (80 atoms, 3×3×3 k-mesh, bands at 4 k-points): 14 s on 16 vCPUs (AMD EPYC).", "Our DFT code, r²SCAN DFPT Γ-point phonons, permittivity and Born charges with their ground state (80 atoms, 3×3×3 k-mesh, further k-points of its own for the field's response): 8.0 min on 16 vCPUs (AMD EPYC).", "pydefect, finite-size charge corrections, 16 runs: 2 to 4 s each on 4 vCPUs, summing to 43 s.", "Our DFT code, r²SCAN single point, 5 runs (80 atoms, 1 k-point): from 23 s to 2.8 min (spin-polarised) on 4 vCPUs (Intel Xeon), summing to 6.2 min.", "Our DFT code, r²SCAN single point with band energies (80 atoms, 3×3×3 k-mesh, bands at 11 k-points): 2.7 min on 4 vCPUs (Intel Xeon).", "Its runs, timed or not, include those on the perfect crystal, and any on an element, but not those behind its hull of competing phases."]}}